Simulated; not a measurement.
{"capacitor": "A film of wurtzite ZnO (0001), 8 cation planes thick, at the polar bulk's lattice, between MoSi₂(110) electrodes", "model": "It's a periodic stack at 0 K, which starts as one domain with abrupt, coherent interfaces, though the search may move their outermost anions. One slab of the electrode joins the film's top to the next image's bottom, which shorts the capacitor. The cell's area is 63.1 Å², each plane has 7 of the film's cations, and the electrodes are strained onto it. Unless a change is named, the film starts stoichiometric, in whole bilayers. Polarisation is counted from the flat, layered form's, so it points to the metal-polar face.", "method": "Plane-wave PAW DFT in VASP 6.6.1 at 520 eV, with 2 irreducible k-points, Gaussian smearing of 0.15 eV and no spin. For each face the learned potential PET-MAD proposed structures, from a basin-hopping search of the registry and the outermost atoms' places, at one orientation of the electrode. Where it found several low ones, they were ranked by three DFT steps each, in a film of 6 cation planes whose middle was held as in the bulk. The whole stack's atoms and its third cell vector were then relaxed in r²SCAN+rVV10, with PET-MAD proposing the steps. Every other method is a single point on that structure. A barrier is the distance from the Fermi level to the film's band edge, extrapolated to its outermost cations along the straight line of the electrostatic potential at its middle's atoms, whose slope is the field. In a polar (001) fluorite that line is fitted with a tail from each face, which falls to 31% a plane, so its field is the one that the middle would have without the faces' distortions. r²SCAN+rVV10's edges are those of a crystal that repeats the film's middle, on a Γ-centred mesh and without spin–orbit coupling. Each other method's edges are those, moved by its difference from r²SCAN+rVV10 in the bulk. r²SCAN+rVV10, PBEsol, LDA and RPBE, whose gaps are too small, are each self-consistent in the whole stack. The values with HSE06's edges keep r²SCAN+rVV10's potential and Fermi level in the stack. The polarisation is the Berry phase of the crystal that repeats the middle, and the displacement field adds the electrons' response to the film's field, by PBEsol's optical permittivity. A layer's offset is null where it lacks a fifth or more of the bulk's anions. A contact is a pair within 1.2 times the sum of its covalent radii, and isn't a bond where anions lie between two metals.", "known_errors": "These ideal interfaces miss our marks against measured ones, which are rough, oxidised and full of defects. Our 52 barriers with HSE06's edges are a mean of 0.6 eV (28%) off, counting three that we couldn't calculate as wholly wrong, and their changes between electrodes 0.47 eV (94%), with 71% of signs right. In GaN the Fermi level always came out too near the valence band, by up to 1.2 eV. In our own tests, HSE06 in the whole stack differed from its edges alone by a mean of 0.15 eV, and by up to 0.7 (25%). An electrode twice as thick moved two stacks' barriers by up to 0.07 eV (3%), and Quantum ESPRESSO matched VASP's PBEsol barriers to a mean of 0.01 eV (under 1%). The barriers' changes on switching also miss our mark. Eight are a mean of 0.7 eV (130%) from measured ones, which is worse than guessing no change. SrRuO₃'s screening length on BaTiO₃ is 2.1 and 3.4 times two measured ones. An electrode twice as thick moved two stacks' changes by 0.05 eV (14 and 10%). Faces of nearly the same energy can have very different barriers, and the search can miss a lower one. Between HfO₂, Hf₀.₅Zr₀.₅O₂ and ZrO₂ on one electrode, beyond the usual shift between those films, 30% of the barriers differed by over 0.25 eV (14% of their mean), and the worst by 2.5 eV, which can reverse the change on switching. So such a difference may come from the face that was found, and not from the film or electrode.", "numerical_checks": "The relaxation took 7 DFT points, and left a largest force of 0.029 eV/Å. A single point with spin ended with no moment over 0.05 µB. A finer k-mesh moves PBEsol's barriers by up to 0.057 eV (8.1% of its gap), and the voltage across the film from 0.698 to 0.679 V (by 3%).", "doubts": ["The electrode is strained by up to 5.6%.", "Some of these results are doubtful; see the notes after them."], "the_film's_bulk": {"lattice": "stress-free", "atoms_in_its_cell": 4, "that_cell's_r²SCAN+rVV10_edges_A": [3.227, 3.227, 5.199], "angles_deg": [90.0, 90.0, 120.0], "gaps_eV": {"r²SCAN+rVV10": 1.19, "PBEsol": 0.71, "LDA": 0.76, "RPBE": 0.91, "HSE06": 2.55}, "the_polar_phase's_r²SCAN+rVV10_polarisation_across_the_film_uC_per_cm2": 85.2, "its_PBEsol_optical_permittivity": 4.97}, "the_electrodes": {"crystal": "tetragonal MoSi₂", "face": "MoSi₂(110)", "r²SCAN+rVV10_bulk_a_b_c_A": [3.198, 3.198, 7.811], "principal_strains_to_fit_the_film_percent": [-5.3, -5.6], "atomic_planes": 5, "atoms_in_its_first_plane": {"Mo": 4, "Si": 8}}, "on_switching": {"about": "The downward state is the upward one inverted. Each polarity has its own lowest interfaces, so these include any change in their bonding or registry, which a real electrode may not follow. The effective screening length is ε₀ times the barrier's change over the displacement field's, and is negative where that bonding outweighs the imperfect screening.", "either_electrode": {"electron_barrier_with_the_polarisation_pointing_away_less_towards_it_eV": {"r²SCAN+rVV10": -0.92, "PBEsol": -0.7, "LDA": -0.69, "RPBE": -0.78, "the_methods_agree_in_sign": "yes", "PBEsol_on_a_finer_k-mesh": -0.68}, "r²SCAN+rVV10_effective_screening_length_A": -0.045}}, "polarised_upwards": {"outcome": "It stays polar, with 103% of the bulk's polarisation across its middle.", "between_the_outermost_cation_planes_A": 18.31, "barriers_at_the_bottom_and_top_eV": {"HSE06's edges on r²SCAN+rVV10's line-up": {"for_electrons": [-0.31, 0.6], "for_holes": [2.86, 1.95]}, "r²SCAN+rVV10": {"for_electrons": [-0.76, 0.16], "for_holes": [1.94, 1.03]}, "PBEsol": {"for_electrons": [-0.81, -0.11], "for_holes": [1.52, 0.82]}, "LDA": {"for_electrons": [-0.79, -0.11], "for_holes": [1.55, 0.86]}, "RPBE": {"for_electrons": [-0.75, 0.03], "for_holes": [1.66, 0.88]}, "PBEsol_on_a_finer_k-mesh": {"for_electrons": [-0.75, -0.08], "for_holes": [1.46, 0.78]}}, "upward_field_in_the_film_MV_per_cm": {"r²SCAN+rVV10": 5.0, "PBEsol": 3.8, "LDA": 3.7, "RPBE": 4.3}, "r²SCAN+rVV10_in_the_middle": {"upward_polarisation_of_its_structure_at_no_field_uC_per_cm2": 87.8, "upward_displacement_field_uC_per_cm2": 90.0, "strain_across_the_film_percent": 0.2}, "r²SCAN+rVV10_cation_planes_from_the_bottom": {"height_A": [0.0, 2.61, 5.22, 7.82, 10.43, 13.03, 15.64, 18.31], "cations'_offset_above_their_layer's_anions_A": [0.66, 0.65, 0.65, 0.65, 0.64, 0.64, 0.64, 0.71], "that_offset_in_the_bulk_A": [0.63, 0.63, 0.63, 0.63, 0.63, 0.63, 0.63, 0.63], "states_at_the_Fermi_level_per_eV_and_cation": [0.027, 0.012, 0.0064, 0.0031, 0.0016, 0.0019, 0.012, 0.076], "cations'_mean_Bader_charge_e": [1.24, 1.26, 1.26, 1.27, 1.27, 1.27, 1.26, 1.0]}, "r²SCAN+rVV10_interfaces": {"bottom": {"outermost_cations_to_the_electrode's_first_plane_A": 2.91, "that_plane's_buckling_A": 0.9, "outermost_non-metals'_heights_beyond_those_cations_A": {"O": [0.55, 0.61, 0.66, 0.68, 0.68, 0.72, 0.76]}, "contacts_from_the_film_to_the_electrode": [{"pair": "O–Si", "per_nm2": 4.8, "shortest_and_mean_A": [1.76, 1.77]}, {"pair": "O–Mo", "per_nm2": 4.8, "shortest_and_mean_A": [2.35, 2.4]}, {"pair": "Zn–Mo", "per_nm2": 3.2, "shortest_and_mean_A": [3.11, 3.17]}], "Bader_charge_of_the_electrode's_nearer_half_e_per_nm2": 4.45, "outermost_non-metals'_mean_Bader_charges_e": {"O": -1.32}, "search": "PET-MAD relaxed 192 structures, and DFT tried 4. In J/m² over the chosen one they had 0.00, 0.07, 0.03, 0.16 in r²SCAN+rVV10, roughly, and 0.00, 0.05, 0.05, 0.21 on PET-MAD."}, "top": {"outermost_cations_to_the_electrode's_first_plane_A": 2.53, "that_plane's_buckling_A": 0.43, "outermost_non-metals'_heights_beyond_those_cations_A": {"O": [-0.78, -0.74, -0.71, -0.71, -0.71, -0.66, -0.65]}, "contacts_from_the_film_to_the_electrode": [{"pair": "Zn–Si", "per_nm2": 9.5, "shortest_and_mean_A": [2.6, 2.7]}, {"pair": "Zn–Mo", "per_nm2": 11.1, "shortest_and_mean_A": [2.69, 2.96]}], "Bader_charge_of_the_electrode's_nearer_half_e_per_nm2": -0.68, "outermost_non-metals'_mean_Bader_charges_e": {"O": -1.25}, "search": "PET-MAD relaxed 192 structures, and DFT tried 4. In J/m² over the chosen one they had 0.00, 0.05, 0.02, 0.07 in r²SCAN+rVV10, roughly, and 0.00, 0.03, 0.09, 0.31 on PET-MAD."}}, "r²SCAN+rVV10_structure": {"formula": "O56Zn56Mo20Si40", "cell_A": [[-1.614, 8.385, 0.0], [-8.068, 2.795, 0.0], [-2.229, 2.314, 33.095]], "only_these_atoms_are_printed": "those from 0.7 Å inside the outermost cations' planes to 3.7 Å outside", "atoms_x_y_z_A": "Si -6.67 6.87 -3.20; Si -2.55 5.43 -3.18; Si -1.84 7.80 -3.17; Si -4.91 4.91 -3.15; Si -5.66 2.60 -3.14; Mo -8.25 8.74 -3.07; Mo -7.30 4.45 -3.01; Mo -4.24 7.25 -2.98; Mo -3.24 3.12 -2.96; Si -5.82 9.20 -2.40; Si -0.72 3.58 -2.31; Si -1.72 1.18 -2.30; O -6.57 3.85 -0.76; O -4.72 6.60 -0.72; O -3.28 3.68 -0.68; O -6.27 9.25 -0.68; O -1.46 6.52 -0.66; O -8.32 6.49 -0.61; O -1.61 1.02 -0.55; Zn -6.40 5.69 -0.15; Zn -3.13 5.59 -0.14; Zn -4.96 2.88 -0.13; Zn -9.63 11.15 -0.03; Zn -7.99 8.39 0.01; Zn -4.73 8.30 0.18; Zn -1.82 2.82 0.26; O -4.78 2.86 17.65; O -6.54 5.65 17.65; Zn -1.65 6.56 18.26; Zn -1.57 0.83 18.27; Zn -6.41 3.80 18.28; Zn -3.08 3.72 18.30; Zn -8.21 6.59 18.33; Zn -4.86 6.48 18.34; Zn -6.43 9.33 18.35; Si -2.38 1.69 20.59; Si -7.20 7.33 20.67; Si -3.17 5.92 20.77; Si -3.93 3.54 20.81; Si -4.76 7.75 20.82; Mo -2.31 8.25 20.83; Si -8.78 9.16 20.85; Mo -1.54 4.04 20.89; Mo -5.60 5.42 20.89; Si -6.31 3.08 20.92; Si -8.03 5.00 21.00; Mo -6.37 9.60 21.03"}}, "notes_on_the_results": {"doubts": ["In this stack, in r²SCAN+rVV10 a band edge at a face is past the Fermi level, so carriers have spilled into the film. "]}, "run_times": ["r²SCAN+rVV10 relaxation of the film's bulk crystal in VASP (4 atoms): 208 s on 32 vCPUs (AMD EPYC).", "r²SCAN+rVV10, PBEsol, LDA, RPBE, TASK band edges of the film's bulk crystal in VASP (4 atoms): 60 s on 32 vCPUs (AMD EPYC).", "HSE06 band edges of the film's bulk crystal in VASP (4 atoms): 144 s on 32 vCPUs (AMD EPYC).", "r²SCAN+rVV10 Berry phases and PBEsol optical permittivity of the film's bulk crystal in VASP (4 atoms): 251 s on 32 vCPUs (AMD EPYC).", "r²SCAN+rVV10 relaxation of an electrode's bulk crystal in VASP (6 atoms): 698 s on 16 vCPUs (AMD EPYC).", "search for an interface's structure with the learned potential PET-MAD, 2 runs (116 atoms): 584 to 773 s each on 32 vCPUs (AMD EPYC).", "first relaxation of a capacitor with the learned potential PET-MAD, 8 runs (144 to 172 atoms): 22 to 53 s each on 8 vCPUs (AMD EPYC).", "r²SCAN+rVV10 relaxation of a capacitor in VASP, with steps from PET-MAD, 8 runs (144 to 172 atoms): 1,774 to 6,004 s each on 32 vCPUs (AMD EPYC, Intel Xeon).", "r²SCAN+rVV10 single point of a capacitor in VASP, with Bader charges by critic2 (172 atoms): 1,951 s on 32 vCPUs (AMD EPYC).", "PBEsol, LDA, RPBE single points of a capacitor in VASP (172 atoms): 1,870 s on 32 vCPUs (AMD EPYC).", "PBEsol single point of a capacitor in VASP (172 atoms): 2,196 s on 32 vCPUs (AMD EPYC).", "r²SCAN+rVV10 single point of a capacitor with spin in VASP (172 atoms): 4,782 s on 32 vCPUs (AMD EPYC).", "r²SCAN+rVV10 band edges and Berry phase of a crystal that repeats the film's middle in VASP (4 atoms): 68 s on 32 vCPUs (Intel Xeon)."]}